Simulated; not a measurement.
{"formula": "CuCd(AsO4)(OH)", "space_group": "Pnma", "property": "altermagnetism and spin splitting", "method": {"name": "r²SCAN+U (U = 3 eV on Cu)", "program": "dft", "known_error": "Its classing of a given order agreed with a second analysis for all 137 antiferromagnets in our tests, so it is as sure as the calculated order and structure."}, "notes": ["These values belong to the calculated collinear order, which may well not be the real one, and another order would have others.", "In the calculated order, spins are opposed in half of the Cu–Cu pairs at 2.95 Å. The real crystal's pattern can be another.", "The remaining notes are on the crystal's structure and ground state.", "In our tests on ten oxides and oxychlorides of divalent Cu, the gap in r²SCAN with a U missed measured ones by 0.4 eV on average, and was from 1.0 too narrow to 0.4 too wide.", "r²SCAN+U can choose the wrong magnetic order, or give one to a crystal that really has none."], "structure": {"cell": {"a": 7.424, "b": 5.89, "c": 9.034}, "sites": [["Cu", "4a", 0, 0, 0], ["Cd", "4c", 0.1246, 0.25, 0.3179], ["H", "4c", 0.2596, 0.25, 0.0271], ["As", "4c", 0.1287, 0.25, 0.6613], ["O", "4c", 0.137, 0.25, 0.0702], ["O", "4c", 0.315, 0.25, 0.5473], ["O", "4c", 0.4631, 0.25, 0.9661], ["O", "8d", 0.1228, 0.0107, 0.7649]], "relaxed_in": "r²SCAN+U (U = 3 eV on Cu)", "starting_structure": "a measured one from the Crystallography Open Database"}, "values": {"is_altermagnet": false, "largest_spin_moment_within_a_sphere_μB": 0.74, "best_other_order_less_best_altermagnet_meV_per_magnetic_atom": -1.0}, "ground_state": {"method": "r²SCAN+U", "program": "dft", "energy_above_hull_meV_per_atom": 0, "magnetic_order": "antiferromagnetic"}, "notes_on_the_results": {"notes": ["It isn't an altermagnet, since a translation takes one spin's atoms to the other's, which makes the two spins' bands the same at every k-point. Of the orders that were searched, the best altermagnet lies 1 meV per Cu higher."]}}